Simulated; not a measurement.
{"series": "cyclo[C(CH3)CH2CH2CHCH]* → MeCpH* + H* (MeCpH is 1-methylcyclopentadiene, C6H8), on the clean faces of conductors", "what_changes": "the face", "about": "These values are gathered from the members' own records, and the series may have further members that aren't given here. A pair of members is compared in the methods that have both. The methods disagree on it if two put it in opposite orders, each by more than any stated margin, and it's otherwise too close to tell if one is within that margin. Signs are counted likewise. A percentage is null where the mean size is within the margin. Agreement between methods doesn't show that they're right.", "quantities": [{"quantity": "the reaction's energy, in eV", "methods_and_checks": ["Plane-wave PAW DFT. rev-vdW-DF2 made the structures and vibrations, from starts that learned potentials proposed, and r²SCAN+rVV10, optB88-vdW and RPBE are single points on those structures. optB88-vdW is close kin to rev-vdW-DF2, so their agreement shows little, and RPBE has no dispersion, so it binds large fragments too weakly. A star marks what is adsorbed. Each fragment is alone in its cell on a clean face, where a film that grows is crowded and rough. Energies are electronic, with no zero-point energy unless they say so. Against 9 binding energies of H, O and small molecules on Ru, Rh and Ir, derived from measurements, the mean absolute error was 0.33 eV (29% of the mean size) in rev-vdW-DF2, 0.49 (43%) in r²SCAN+rVV10, 0.33 (29%) in optB88-vdW and 0.29 (25%) in RPBE. In rev-vdW-DF2, all of them were too strong. RPBE's error is mostly that of NH₃ and two alkanes, which it binds too weakly or not at all. In rev-vdW-DF2, 7 differences between them of over 0.2 eV (0.61 on average) were 25% off, and 100% had the right sign. So rev-vdW-DF2 missed our pass mark (0.2 eV and 25%, with differences under 50% off and 85% right in sign). Trends between faces are barely tested. No measured case had a halogen, a precursor or a large ligand, or was on Mo or a compound."], "members": [{"member": "Al₃Sc(111)", "rev-vdW-DF2": -0.12, "r²SCAN+rVV10": -0.15, "optB88-vdW": -0.1, "RPBE": 0.13}, {"member": "D0₂₃-ZrAl₃(110)", "rev-vdW-DF2": 0.32, "r²SCAN+rVV10": 0.41, "optB88-vdW": 0.3, "RPBE": 0.42}, {"member": "HfN(100)", "rev-vdW-DF2": 0.06, "r²SCAN+rVV10": -0.22, "optB88-vdW": -0.07, "RPBE": 0.03}, {"member": "HfSi(210)", "rev-vdW-DF2": 0.0, "r²SCAN+rVV10": 0.02, "optB88-vdW": 0.07, "RPBE": 0.27}, {"member": "Ir(100)", "rev-vdW-DF2": -0.87, "r²SCAN+rVV10": -0.97, "optB88-vdW": -0.8, "RPBE": -0.72}, {"member": "Ir(111)", "rev-vdW-DF2": -0.55, "r²SCAN+rVV10": -0.63, "optB88-vdW": -0.48, "RPBE": -0.37}, {"member": "Ir(211)", "rev-vdW-DF2": -0.83, "r²SCAN+rVV10": -0.96, "optB88-vdW": -0.73, "RPBE": -0.6}, {"member": "Pt(111)", "rev-vdW-DF2": -0.27, "r²SCAN+rVV10": -0.41, "optB88-vdW": -0.14, "RPBE": -0.08}, {"member": "PtSi(011)", "rev-vdW-DF2": -0.35, "r²SCAN+rVV10": -0.48, "optB88-vdW": -0.42, "RPBE": -0.37}, {"member": "Rh(100)", "rev-vdW-DF2": -0.48, "r²SCAN+rVV10": -0.56, "optB88-vdW": -0.39, "RPBE": -0.3}, {"member": "Rh(111)", "rev-vdW-DF2": -0.43, "r²SCAN+rVV10": -0.48, "optB88-vdW": -0.36, "RPBE": -0.3}, {"member": "Rh(211)", "rev-vdW-DF2": -0.48, "r²SCAN+rVV10": -0.54, "optB88-vdW": -0.42, "RPBE": -0.34}, {"member": "Ru(0001)", "rev-vdW-DF2": -0.46, "r²SCAN+rVV10": -0.51, "optB88-vdW": -0.39, "RPBE": -0.38}, {"member": "ScSi(010)", "rev-vdW-DF2": 0.05, "r²SCAN+rVV10": 0.08, "optB88-vdW": 0.04, "RPBE": 0.31}, {"member": "ZrSi₂(021)", "rev-vdW-DF2": -0.13, "r²SCAN+rVV10": -0.23, "optB88-vdW": -0.05, "RPBE": 0.24}], "agreement": {"margin": 0.05, "all methods but RPBE": {"on_each_member's_sign": {"agree": 11, "disagree": 1, "too_close_to_tell": 3}, "on_each_pair's_order": {"agree": 87, "disagree": 3, "too_close_to_tell": 15}}, "all methods": {"on_each_member's_sign": {"agree": 10, "disagree": 3, "too_close_to_tell": 2}, "on_each_pair's_order": {"agree": 83, "disagree": 6, "too_close_to_tell": 16}}, "r²SCAN+rVV10 against rev-vdW-DF2": {"on_each_member's_sign": {"agree": 12, "disagree": 1, "too_close_to_tell": 2}, "on_each_pair's_order": {"agree": 90, "disagree": 2, "too_close_to_tell": 13}, "mean_difference": -0.0727, "mean_absolute_difference_as_percent_of_the_mean_size": 25.4, "mean_absolute_difference_in_changes_between_members_as_percent_of_their_mean_size": 24.5}, "optB88-vdW against rev-vdW-DF2": {"on_each_member's_sign": {"agree": 11, "disagree": 1, "too_close_to_tell": 3}, "on_each_pair's_order": {"agree": 87, "disagree": 2, "too_close_to_tell": 16}, "mean_difference": 0.04, "mean_absolute_difference_as_percent_of_the_mean_size": 19.6, "mean_absolute_difference_in_changes_between_members_as_percent_of_their_mean_size": 19.1}, "RPBE against rev-vdW-DF2": {"on_each_member's_sign": {"agree": 10, "disagree": 2, "too_close_to_tell": 3}, "on_each_pair's_order": {"agree": 84, "disagree": 5, "too_close_to_tell": 16}, "mean_difference": 0.165, "mean_absolute_difference_as_percent_of_the_mean_size": 47.8, "mean_absolute_difference_in_changes_between_members_as_percent_of_their_mean_size": 31.6}}}, {"quantity": "the barrier, as the rise from the reactants to the highest of them, the top and the products, in eV", "methods_and_checks": ["Plane-wave PAW DFT. rev-vdW-DF2 made the structures and vibrations, from starts that learned potentials proposed, and r²SCAN+rVV10, optB88-vdW and RPBE are single points on those structures. optB88-vdW is close kin to rev-vdW-DF2, so their agreement shows little, and RPBE has no dispersion, so it binds large fragments too weakly. A star marks what is adsorbed. Each fragment is alone in its cell on a clean face, where a film that grows is crowded and rough. Energies are electronic, with no zero-point energy unless they say so. Against 15 barriers of small molecules on Ru, Rh, Ir and NiAl, derived from measurements (three are those of functionals that match molecular beams, one of them RPBE), the mean absolute error was 0.41 eV (46% of the mean size) in rev-vdW-DF2, 0.50 (55%) in r²SCAN+rVV10, 0.35 (39%) in optB88-vdW and 0.16 (18%) in RPBE. On average rev-vdW-DF2 put the 7 from the gas 0.56 eV (77%) too low, the 5 splittings on the surface 0.29 eV (31%) too low and the 3 recombinations 0.28 eV (22%) too high. In rev-vdW-DF2, 29 differences between them of over 0.2 eV (0.87 on average) were 58% off, and 86% had the right sign. So rev-vdW-DF2 missed our pass mark (0.2 eV and 25%, with differences under 50% off and 85% right in sign). RPBE met it. Trends between faces are barely tested. No measured case had a halogen, a precursor or a large ligand, or was on Mo or a silicide."], "members": [{"member": "Al₃Sc(111)", "rev-vdW-DF2": 0.72, "r²SCAN+rVV10": 0.79, "optB88-vdW": 0.73, "RPBE": 0.79}, {"member": "D0₂₃-ZrAl₃(110)", "rev-vdW-DF2": 1.18, "r²SCAN+rVV10": 1.26, "optB88-vdW": 1.26, "RPBE": 1.34}, {"member": "HfN(100)", "rev-vdW-DF2": 1.18, "r²SCAN+rVV10": 1.28, "optB88-vdW": 1.17, "RPBE": 1.22}, {"member": "HfSi(210)", "rev-vdW-DF2": 0.54, "r²SCAN+rVV10": 0.63, "optB88-vdW": 0.58, "RPBE": 0.69}, {"member": "Ir(100)", "rev-vdW-DF2": 0.09, "r²SCAN+rVV10": 0.06, "optB88-vdW": 0.17, "RPBE": 0.19}, {"member": "Ir(111)", "rev-vdW-DF2": 0.28, "r²SCAN+rVV10": 0.22, "optB88-vdW": 0.39, "RPBE": 0.44}, {"member": "Ir(211)", "rev-vdW-DF2": 0.1, "r²SCAN+rVV10": 0.03, "optB88-vdW": 0.22, "RPBE": 0.33}, {"member": "Pt(111)", "rev-vdW-DF2": 0.69, "r²SCAN+rVV10": 0.66, "optB88-vdW": 0.81, "RPBE": 0.86}, {"member": "PtSi(011)", "rev-vdW-DF2": 1.0, "r²SCAN+rVV10": 1.08, "optB88-vdW": 0.92, "RPBE": 0.99}, {"member": "Rh(100)", "rev-vdW-DF2": 0.2, "r²SCAN+rVV10": 0.15, "optB88-vdW": 0.32, "RPBE": 0.34}, {"member": "Rh(111)", "note": "The saddle's mode hardly changes the reacting C–H distance, so it's mainly another motion, such as a turn, a slide or an approach to the slab.", "rev-vdW-DF2": 0.37, "r²SCAN+rVV10": 0.42, "optB88-vdW": 0.38, "RPBE": 0.4}, {"member": "Rh(211)", "rev-vdW-DF2": 0.18, "r²SCAN+rVV10": 0.16, "optB88-vdW": 0.28, "RPBE": 0.34}, {"member": "Ru(0001)", "rev-vdW-DF2": 0.38, "r²SCAN+rVV10": 0.39, "optB88-vdW": 0.44, "RPBE": 0.4}, {"member": "ScSi(010)", "rev-vdW-DF2": 0.77, "r²SCAN+rVV10": 0.87, "optB88-vdW": 0.82, "RPBE": 1.06}, {"member": "ZrSi₂(021)", "rev-vdW-DF2": 1.16, "r²SCAN+rVV10": 1.23, "optB88-vdW": 1.21, "RPBE": 1.37}], "agreement": {"margin": 0.05, "all methods but RPBE": {"on_each_member's_sign": {"agree": 14, "disagree": 0, "too_close_to_tell": 1}, "on_each_pair's_order": {"agree": 93, "disagree": 1, "too_close_to_tell": 11}}, "all methods": {"on_each_member's_sign": {"agree": 14, "disagree": 0, "too_close_to_tell": 1}, "on_each_pair's_order": {"agree": 90, "disagree": 2, "too_close_to_tell": 13}}, "r²SCAN+rVV10 against rev-vdW-DF2": {"on_each_member's_sign": {"agree": 14, "disagree": 0, "too_close_to_tell": 1}, "on_each_pair's_order": {"agree": 96, "disagree": 0, "too_close_to_tell": 9}, "mean_difference": 0.026, "mean_absolute_difference_as_percent_of_the_mean_size": 10.3, "mean_absolute_difference_in_changes_between_members_as_percent_of_their_mean_size": 15.6}, "optB88-vdW against rev-vdW-DF2": {"on_each_member's_sign": {"agree": 15, "disagree": 0}, "on_each_pair's_order": {"agree": 94, "disagree": 0, "too_close_to_tell": 11}, "mean_difference": 0.0573, "mean_absolute_difference_as_percent_of_the_mean_size": 11.8, "mean_absolute_difference_in_changes_between_members_as_percent_of_their_mean_size": 13.8}, "RPBE against rev-vdW-DF2": {"on_each_member's_sign": {"agree": 15, "disagree": 0}, "on_each_pair's_order": {"agree": 92, "disagree": 1, "too_close_to_tell": 12}, "mean_difference": 0.128, "mean_absolute_difference_as_percent_of_the_mean_size": 21.9, "mean_absolute_difference_in_changes_between_members_as_percent_of_their_mean_size": 21.0}}}]}